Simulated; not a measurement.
{"formula": "MgC2", "space_group": "P4_2/mnm", "property": "effective masses", "method": {"name": "r²SCAN without spin–orbit coupling or phonons, as the bare bands' conductivity masses, averaged over each edge's carriers at 300 K", "program": "The DFT code and BoltzTraP2 26.3.1", "known_error": "In our tests against HSE06 with spin–orbit coupling, r²SCAN's mean masses were 8% off for the electrons of 12 semiconductors and 13% off for the holes of nine, which were mostly too light."}, "notes": ["A carrier's mass is the harmonic mean over directions.", "The distance to the next band is the least at one k-point, among the states within 0.1 eV of the edge.", "The remaining notes are on the crystal's structure and ground state.", "The gap in r²SCAN is typically 20 to 30% too narrow, by our tests."], "structure": {"cell": {"a": 3.936, "c": 4.935}, "sites": [["Mg", "2a", 0, 0, 0], ["C", "4f", 0.3882, 0.3882, 0]], "relaxed_in": "r²SCAN", "starting_structure": "a calculated one from the Materials Project"}, "values": {"electron_mass_mₑ": 0.44, "electron_masses_by_direction_mₑ": {"in the ab plane": 0.33, "along c": 1.3}, "electron_density_of_states_mass_mₑ": 0.51, "effective_density_of_conduction_states_at_300_K_per_cm3": 9.3e+18, "conduction_bottom_at": "Γ", "distance_to_the_next_conduction_band_eV": 2.53, "hole_mass_mₑ": 1.5, "hole_masses_by_direction_mₑ": {"in the ab plane": 1.8, "along c": 1.2}, "hole_density_of_states_mass_mₑ": 3.7, "effective_density_of_valence_states_at_300_K_per_cm3": 1.8e+20, "valence_top_at": "A", "distance_to_the_next_valence_band_eV": 0.0}, "ground_state": {"method": "r²SCAN", "program": "dft", "energy_above_hull_meV_per_atom": 310, "magnetic_order": "none"}, "notes_on_the_results": {"notes": ["Two bands meet at the valence top."]}, "run_times": {"this_property": ["r²SCAN single point with band energies, 7 runs (6 atoms, 108 k-points): from 2 s (bands at 1 k-point) to 7 s (bands at 283 k-points) on 4 vCPUs (AMD EPYC), summing to 32 s.", "BoltzTraP2, band interpolation and Boltzmann transport (6 atoms, 4 bands, 725 irreducible k-points): 43 s on 4 vCPUs (AMD EPYC).", "Together these used 5.0 vCPU-minutes."]}}